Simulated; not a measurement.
{"material": "P6₃/mmc Ti₃SiC₂(0001) on Fm-3m YH₂(111)", "family": "joints between two conductors", "design": {"substrate": "YH2", "film": "Ti3SiC2", "fit": 1}, "method": "One abrupt interface between two stoichiometric slabs in vacuum, at 0 K, with the film strained to the substrate. Indices are on the axes of each space group's standard setting. Each crystal was relaxed beforehand in r²SCAN+rVV10 in VASP. The learned potential PET-MAD ranked its faces and endings, and with D3 chose the arrangement, and but for magnetic metals and some other magnets set the film's thinning and inner displacements and each slab's far face, which DFT holds as they are. r²SCAN+rVV10 in our DFT code (PAW, 480 eV, dipole correction) relaxed up to 6 Å on each side of the interface, and the same atoms of each slab alone, for up to three pairs of endings. The values are those of the pair with the highest work of separation less the cost of its two cuts, which is the potential's less what the bare slabs gain in DFT.", "check_against_measurements": {"summary": "The works were compared with published values for 30 pairs. The 6 pairs of solid elements, whose values rest on estimated surface energies, were 0.27 J/m² off (root mean square), but the 24 of a metal on a carbide, nitride or boride, mostly measured as liquid drops and then raised by 28% (the median by which the solid metals' calculated surface energies exceed their liquids' measured surface tensions), were 1.3 J/m² too high on average, and their differences hardly beat predicting none (1.15 against 1.26 J/m²). The work functions of 41 faces, nearly all of elements, were 0.31 eV off, and 0.11 eV too low on average. Works between other compounds, and the distance, are unchecked. About a fifth of the library was added after this comparison: most of its magnets, ordered alloys and semimetals, every crystal of over 24 atoms, and those with Pr, Nd or a noble gas.", "properties": {"work of separation": {"bar": "missed, with an error in a change of 1.18 J/m², against a bar of 0.45 and 1.44 for predicting no change", "least_change_taken_as_resolved": "1.45 J/m²"}, "contact potential": {"bar": "missed, with an error in a change of 0.41 eV, against a bar of 0.30 and 0.82 for predicting no change", "least_change_taken_as_resolved": "0.45 eV"}}}, "warnings": ["Nothing tests how far the two crystals would react in time, or whether this interface could be grown. Other faces, endings or oxygen contents can give very different values."], "caution": "Some of these results are doubtful; see the notes after them.", "substrate": {"formula": "YH2", "space_group": "Fm-3m", "lattice_lengths_A": [5.192, 5.192, 5.192], "face": "(111)", "cells_in_the_ending": 1, "outer_planes_before_relaxing": "H, Y at 0.7 Å, H at 1.5 Å, H at 3.0 Å", "on_the_relaxed_bare_face": "each element's outermost atom lies at a depth of 0.0 Å for H and 0.9 Å for Y", "bare_work_function_eV": 2.91}, "film": {"formula": "Ti3SiC2", "space_group": "P6_3/mmc", "lattice_lengths_A": [3.066, 3.066, 17.651], "face": "(0001)", "cells_in_the_ending": 1, "outer_planes_before_relaxing": "Si, Ti at 2.0 Å", "on_the_relaxed_bare_face": "each element's outermost atom lies at a depth of 0.0 Å for Si, 2.2 Å for Ti and 3.3 Å for C", "note": "The lattice lengths are the unstrained crystal's, and the bare levels the strained film's.", "bare_work_function_eV": 5.09}, "fit": "4 cells of Ti₃SiC₂(0001) on 3 of YH₂(111), with [2-1-10] along [1-21], in 35.0 Å² and 84 atoms; the film is strained by +3.7% and +3.7% in the plane and −2.8% along its normal", "values": {"work_of_separation_J_per_m2": 2.44, "shortest_distance_across_A": 2.78, "contact_potential_eV": 2.19}, "standard_errors": {}, "definitions": {"work_of_separation_J_per_m2": "The energy to part the interface into two relaxed slabs, with the film still strained.", "shortest_distance_across_A": "The shortest distance between an atom of the substrate and one of the film.", "contact_potential_eV": "The film's work function less the substrate's, on the bare faces that join."}, "search": ["the learned potential PET-MAD, with D3's dispersion, relaxed 32 placings of 2 pairs of endings, and has a work of separation of 2.69 J/m² for this one", "YH₂ ends, before relaxing and in one cell of its face, in H, Y at 0.7 Å, H at 1.5 Å, H at 3.0 Å", "Ti₃SiC₂ ends, before relaxing and in one cell of its face, in Si, Ti at 2.0 Å"], "other_endings": ["in the same DFT with Ti₃SiC₂ ending in Ti, C at 1.1 Å, Ti at 2.4 Å, which ranks 0.73 J/m² behind: contact potential +1.74 eV and work of separation 2.00 J/m², with a bare work function of 4.64 eV for Ti₃SiC₂ and Ti–H nearest across (its joined cell's furthest atom, of H, moved 0.26 Å)"], "bonding": "shortest distance across 2.78 Å (Si–H, the film's atom first); contacts within 1.17 times their covalent radii and 0.7 Å of both atoms' shortest: Si–Y 34.3 per nm² at 2.93–3.40 Å", "structure": {"cell_A": [[0.0, 6.358, 0.0], [-5.507, -3.179, 0.0], [0.0, 0.0, 40.96]], "symbols": "H Y H H Y H H Y H H Y H H Y H H Y H H Y H H Y H H Y H H Y H H Y H H Y H Ti C Ti C Ti Si Ti C Ti C Ti Si Ti C Ti C Ti Si Ti C Ti C Ti Si Ti C Ti C Ti Si Ti C Ti C Ti Si Ti C Ti C Ti Si Ti C Ti C Ti Si", "substrate_atoms": 36, "positions_from_the_learned_potential_A": [[-3.68, 2.12, 6.8], [-3.68, -0.0, 7.73], [-1.85, 1.06, 8.41], [-3.68, -0.0, 9.93], [-1.84, 1.06, 10.7], [-3.68, 2.12, 11.44], [-1.84, 1.06, 12.96], [-3.68, 2.11, 13.67], [-3.65, 0.02, 14.44], [-3.56, 2.07, 15.86], [-3.72, 0.05, 16.76], [-1.83, 1.03, 16.99], [-0.01, 2.12, 6.8], [-0.01, -0.0, 7.73], [-3.69, -2.12, 8.41], [-0.01, -0.0, 9.93], [-3.68, -2.12, 10.7], [-0.01, 2.12, 11.44], [-3.67, -2.12, 12.96], [-5.5, -1.06, 13.67], [-0.02, 0.02, 14.42], [-0.13, 2.06, 15.84], [-5.45, -3.14, 16.71], [-3.69, -2.08, 15.86], [-1.84, -1.06, 6.8], [-1.84, 3.17, 7.73], [-0.01, 4.24, 8.41], [-1.84, 3.18, 9.93], [-0.01, 4.24, 10.7], [-1.84, -1.06, 11.44], [-0.01, 4.24, 12.96], [-1.84, -1.06, 13.7], [-1.85, 3.17, 14.4], [-1.84, -0.93, 15.92], [-1.83, 3.19, 16.68], [-5.5, 1.08, 15.79], [-1.69, 5.03, 34.16], [-2.61, 0.26, 33.25], [-3.53, -1.33, 31.93], [-1.69, 5.03, 30.69], [-2.61, 0.26, 29.62], [-3.53, -1.33, 27.65], [-2.61, 0.26, 25.68], [-1.69, 5.03, 24.61], [-3.54, -1.32, 23.35], [-2.6, 0.26, 22.07], [-1.7, 5.01, 21.1], [-3.31, -1.82, 18.99], [-1.69, 1.85, 34.16], [-2.61, 3.44, 33.25], [-3.53, 1.85, 31.93], [-1.69, 1.85, 30.69], [-2.61, 3.44, 29.62], [-3.53, 1.85, 27.65], [-2.61, 3.44, 25.68], [-1.69, 1.85, 24.61], [-3.54, 1.85, 23.34], [-2.62, 3.44, 22.09], [-1.71, 1.86, 21.06], [-3.46, 2.09, 19.01], [-4.45, 3.44, 34.16], [-5.36, -1.33, 33.25], [-0.78, 0.26, 31.93], [-4.45, 3.44, 30.69], [-5.36, -1.33, 29.62], [-0.77, 0.26, 27.65], [-5.36, -1.33, 25.68], [-4.44, 3.44, 24.61], [-0.77, 0.27, 23.36], [-5.36, -1.31, 22.12], [-4.49, 3.45, 21.04], [-0.14, 2.05, 18.95], [-4.45, 0.26, 34.16], [-5.36, 1.85, 33.25], [-0.78, 3.44, 31.93], [-4.45, 0.26, 30.69], [-5.36, 1.85, 29.62], [-0.77, 3.44, 27.65], [-5.36, 1.85, 25.68], [-4.44, 0.26, 24.61], [-0.76, 3.44, 23.36], [-5.36, 1.84, 22.11], [-4.42, 0.26, 20.97], [-0.28, 4.46, 18.94]], "relaxed_positions_A": [[-3.68, 2.12, 6.8], [-3.68, -0.0, 7.73], [-1.85, 1.06, 8.41], [-3.68, -0.0, 9.93], [-1.84, 1.06, 10.7], [-3.68, 2.12, 11.44], [-1.84, 1.05, 12.97], [-3.7, 2.11, 13.66], [-3.63, -0.0, 14.45], [-3.58, 2.0, 15.85], [-3.74, -0.01, 16.7], [-1.84, 0.96, 16.9], [-0.01, 2.12, 6.8], [-0.01, -0.0, 7.73], [-3.69, -2.12, 8.41], [-0.01, -0.0, 9.93], [-3.68, -2.12, 10.7], [-0.01, 2.12, 11.44], [-3.68, -2.13, 12.93], [-5.5, -1.06, 13.66], [-0.05, 0.0, 14.44], [-0.13, 1.98, 15.84], [-5.45, -3.2, 16.69], [-3.69, -2.18, 15.62], [-1.84, -1.06, 6.8], [-1.84, 3.17, 7.73], [-0.01, 4.24, 8.41], [-1.84, 3.18, 9.93], [-0.01, 4.24, 10.7], [-1.84, -1.06, 11.44], [-0.01, 4.23, 12.91], [-1.84, -1.09, 13.67], [-1.85, 3.11, 14.4], [-1.84, -1.02, 15.94], [-1.83, 3.09, 16.62], [-5.51, 0.96, 15.52], [-1.7, 5.14, 34.13], [-2.62, 0.37, 33.23], [-3.54, -1.21, 31.9], [-1.7, 5.14, 30.66], [-2.62, 0.37, 29.6], [-3.54, -1.22, 27.63], [-2.62, 0.38, 25.66], [-1.7, 5.15, 24.59], [-3.55, -1.21, 23.33], [-2.61, 0.38, 22.03], [-1.7, 5.13, 21.03], [-3.26, -1.86, 18.92], [-1.7, 1.96, 34.13], [-2.62, 3.55, 33.23], [-3.54, 1.96, 31.9], [-1.7, 1.96, 30.66], [-2.62, 3.55, 29.6], [-3.54, 1.96, 27.63], [-2.62, 3.56, 25.66], [-1.7, 1.97, 24.59], [-3.54, 1.96, 23.32], [-2.62, 3.57, 22.05], [-1.71, 1.98, 21.0], [-3.47, 2.02, 18.97], [-4.46, 3.55, 34.13], [-5.37, -1.22, 33.23], [-0.79, 0.37, 31.9], [-4.46, 3.55, 30.66], [-5.37, -1.22, 29.6], [-0.78, 0.37, 27.63], [-5.37, -1.21, 25.66], [-4.45, 3.56, 24.59], [-0.78, 0.38, 23.33], [-5.37, -1.2, 22.08], [-4.49, 3.56, 20.99], [-0.16, 1.89, 18.91], [-4.46, 0.37, 34.13], [-5.37, 1.96, 33.23], [-0.79, 3.55, 31.9], [-4.46, 0.37, 30.66], [-5.37, 1.96, 29.6], [-0.78, 3.55, 27.63], [-5.37, 1.97, 25.66], [-4.45, 0.38, 24.59], [-0.77, 3.55, 23.33], [-5.37, 1.95, 22.06], [-4.44, 0.36, 20.95], [-0.33, 4.33, 18.89]], "largest_force_eV_per_A": 0.037}, "notes_on_the_results": {"warnings": ["The joined cell has rearranged, moving an atom of H in YH₂ by 1.9 Å and an atom of Si in Ti₃SiC₂ by 1.6 Å, and another search could end elsewhere.", "Alone, the slab of Ti₃SiC₂ has rearranged, moving an atom of Si by 1.7 Å, much as in the joined cell. Its bare levels are that slab's, and the work is measured against it."]}, "run_times": ["structure search with the learned potential PET-MAD and D3 (84 atoms): 156 s on 16 vCPUs (AMD EPYC).", "r²SCAN+rVV10 relaxation of a slab in our DFT code, 5 runs (36 to 84 atoms): 69 to 506 s each on 16 vCPUs (Intel Xeon).", "r²SCAN+rVV10 single point of a slab in our DFT code, 5 runs (36 to 84 atoms): 38 to 183 s each on 16 vCPUs (Intel Xeon)."]}